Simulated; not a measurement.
{"formula": "CeMgSi2", "space_group": "I4_1/amd", "property": "a calculation that gave no result", "of": {"calculation": "small strains"}, "method": {"name": "small strains, for the crystal as relaxed in r²SCAN", "program": "The DFT code for the ground state"}, "notes": ["The remaining notes are on the crystal's structure and ground state.", "r²SCAN leaves the 4f electron of trivalent Ce at the Fermi level, which can make an insulator a metal. A partly filled 4f shell has several states in r²SCAN, and a calculation can end in one that is up to 0.1 eV per atom above the lowest.", "r²SCAN can give a metal moments that are too large, or that the real one lacks, and can choose the wrong order."], "caution": "The crystal's structure or ground state is in some doubt; see the notes after the results.", "structure": {"origin_choice": 2, "cell": {"a": 4.259, "c": 36.88}, "sites": [["Ce", "8e", 0, 0.25, 0.2975], ["Mg", "8e", 0, 0.25, 0.125], ["Si", "8e", 0, 0.25, 0.7642], ["Si", "8e", 0, 0.25, 0.8269]], "relaxed_in": "r²SCAN", "starting_structure": "a calculated one from the Materials Project"}, "ground_state": {"method": "r²SCAN", "program": "dft", "energy_above_hull_meV_per_atom": 0, "magnetic_order": "antiferromagnetic"}, "notes_on_the_results": {"notes": ["A strained cell's electrons did not reach self-consistency.", "The remaining notes are on the crystal's structure and ground state.", "In its magnetic order, a distortion shifts atoms by up to 0.02 Å, which is averaged out in the structure that is given."]}, "run_times": {"this_calculation": ["r²SCAN relaxation in a fixed cell for the elastic constants, 6 runs (32 atoms, 726 k-points, spin-polarised): from 23 min (4 steps) to 2.5 h (6 steps) on 32 vCPUs, summing to 5.8 h.", "r²SCAN relaxation in a fixed cell for the elastic constants, with its SCF unconverged, 11 runs (32 atoms, 726 k-points, spin-polarised): from 12 min to 2.5 h (3 steps) on 32 vCPUs, summing to 8.6 h.", "Together these used 462 vCPU-hours."]}}